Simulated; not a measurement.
{"formula": "Co(SO4)F", "space_group": "P-1", "property": "refractive index and optical absorption", "method": {"name": "r²SCAN+U by independent particles, moved to HSE06's gap, without excitons, local fields, phonons or spin–orbit coupling", "program": "dft", "known_error": "We have no test on magnets, and in our tests on 54 other crystals with direct gaps over 1.2 eV, it missed the refractive index measured below the gap by 3% on average."}, "notes": ["The onsets share the error of HSE06's gap. In our tests on 44 magnetic insulators of 3d metals, HSE06 missed the measured gap, mostly an edge of absorption, by 0.7 eV on average, and was usually too wide.", "The remaining notes are on the crystal's structure and ground state.", "In our tests on oxides, the gap in r²SCAN with a U missed measured ones by 0.5 eV on average, and was about as often too wide as too narrow.", "r²SCAN+U can choose the wrong magnetic order, or give one to a crystal that really has none."], "caution": "Some of these results are doubtful; see the notes after them.", "structure": {"cell": {"a": 5.144, "b": 5.161, "c": 7.474, "alpha": 66.29, "beta": 67.67, "gamma": 81.61}, "sites": [["Co", "1a", 0, 0, 0], ["Co", "1g", 0, 0.5, 0.5], ["S", "2i", 0.3328, 0.0806, 0.2503], ["O", "2i", 0.2647, 0.2184, 0.4002], ["O", "2i", 0.1299, 0.1756, 0.1382], ["O", "2i", 0.3814, 0.8361, 0.9018], ["O", "2i", 0.3176, 0.7691, 0.3615], ["F", "2i", 0.0823, 0.3375, 0.749]], "relaxed_in": "r²SCAN+U (U = 2.3 eV on Co)", "starting_structure": "a calculated one from the Open Quantum Materials Database"}, "values": {"refractive_index_at_long_wavelengths": 1.9, "electronic_permittivity": 3.61, "refractive_index_at_589_nm": 2.05, "refractive_index_at_589_nm_by_polarisation": {"at 57° from b": 1.94, "at 55° from a": 2.04, "at 41° from b": 2.17}, "birefringence_at_long_wavelengths": 0.144, "birefringence_at_589_nm": 0.223, "abbe_number": null, "onset_of_direct_absorption_at_1_per_μm_eV": 2.87, "onset_above_band_gap_eV": 0.22, "onset_of_direct_absorption_at_10_per_μm_eV": 3.03, "direct_absorption_at_589_nm_per_μm": 0, "efficiency_of_an_ideal_solar_cell_0.5_μm_thick_by_direct_absorption_percent": 6.8}, "ground_state": {"method": "r²SCAN+U", "program": "dft", "energy_above_hull_meV_per_atom": 32, "magnetic_order": "antiferromagnetic", "kind_of_order_is_decided_in_this_method": false}, "notes_on_the_results": {"notes": ["Every transition is moved up by 1.34 eV, which makes the least direct gap 2.64 eV, as in HSE06. That is also its band gap.", "The transition across r²SCAN+U's least direct gap is weak: its Kane energy 2|p|²/m is 0.01 eV, as a mean over polarisations. No transition at that point up to 3.0 eV higher has a mean Kane energy of 1 eV.", "Some polarisation reaches 1 per μm at 2.78 eV, and at 2.91 eV all of them do, a spread of 0.12 eV. The first polarisation lies at 37° from b and the last at 15° from c, 76° apart.", "Up to 10 eV, the mean ε₂, smoothed, has peaks of 6.2 at 3.4 eV, 2.3 at 4.8 eV and 1.4 at 6.1 eV.", "The mean index rises by 0.1945 from 656 to 486 nm, for an Abbe number of 5.4, which doesn't count, since the crystal absorbs at or near those wavelengths.", "Sunlight (AM1.5G) offers 4.6 mA/cm² above the band gap of 2.64 eV, of which a film 500 nm thick on a mirror, with no reflection at its front, absorbs 3.1. With only the radiative loss of a perfect absorber with that gap, a film's efficiency would be 6.8%. That is as uncertain as the absorption near the edge.", "The shift exceeds the gap that it corrects, so the strength of the absorption near the edge is uncertain. Where that absorption is strong, the index is uncertain too, even at long wavelengths. In a magnet one shift for all transitions is crude, and those within an ion's own shell, which colour many such crystals, are missing.", "The remaining notes are on the crystal's structure and ground state.", "The crystal's relaxation moved far from the starting structure.", "The crystal's structure is within 0.1 Å of space group C2/c."]}, "run_times": {"this_property": ["HSE06 single point with band energies (28 atoms, 3×3×3 k-mesh, bands at 7 k-points, spin-polarised): 75 s on 16 vCPUs (AMD EPYC).", "r²SCAN+U single point with independent-particle optics, 2 runs (28 atoms, 120 k-points, spin-polarised): 58 s (1 k-point for the optics, 55 empty bands) and 30 min (96 empty bands) on 16 vCPUs (AMD EPYC).", "Together these used 8.5 vCPU-hours."]}}